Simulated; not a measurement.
{"formula": "Cu2ZnGeS4", "space_group": "I-4", "property": "the gap and the moments in HISS, a hybrid with two range separations", "method": {"name": "a middle-range hybrid, starting from the crystal as relaxed in r²SCAN", "program": "dft", "run_in": "HISS", "in_general": "HISS has exact exchange only at middle range (Lucero et al., 2012). Spin–orbit coupling and zero-point motion are left out. Allowing for those, in our tests it usually beat HSE06 in main-group semiconductors above 1.5 eV (tetrahedral ones mostly within 0.3), copper and silver halides, and wide-gap ionic crystals, though there it stays too narrow. Narrower gaps were too wide, and transition-metal oxides' by up to 3 eV. The DFT code gives the levels and the moments, and our own scripts find the band edges among them.", "caveats": ["The authors of HISS fitted its three parameters partly to the band gaps of a small set of solids, and this crystal may have been among them."]}, "notes": ["The DFT code calculated the crystal as relaxed in r²SCAN, with no atom moved, in HISS, which has exact exchange only at middle range, on PBE: at most 36%, where two electrons are 0.8 Å apart, and none where they meet or are far apart."], "structure": {"cell": {"a": 5.308, "c": 10.526}, "sites": [["Cu", "2a", 0, 0, 0], ["Cu", "2c", 0, 0.5, 0.25], ["Zn", "2b", 0, 0, 0.5], ["Ge", "2d", 0, 0.5, 0.75], ["S", "8g", 0.2423, 0.2501, 0.8729]], "relaxed_in": "r²SCAN", "starting_structure": "a calculated one from the Materials Cloud three-dimensional crystals database, as copied in the data set Massive Atomic Diversity"}, "values": {"band_gap_by_HISS_in_eV": 2.45, "excess_of_the_least_direct_gap_over_the_band_gap_by_HISS_in_eV": 0}, "notes_on_the_results": {"notes": ["Band gap (HISS): 2.45 eV, direct, at Γ. r²SCAN's own gap is 1.02 eV, and direct."]}, "run_times": {"this_calculation": ["HISS single point with band energies (8 atoms, 5×5×5 k-mesh, bands at 3 k-points): 95 s on 16 vCPUs (Intel Xeon)."]}}